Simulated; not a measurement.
{"formula": "VRu", "space_group": "Pm-3m", "property": "surface energy and work function", "of": {"face": "(1 1 1)", "termination": "half a plane of Ru, with V at 0.87 Å beneath it as cut"}, "method": {"name": "r²SCAN on a slab", "program": "dft"}, "notes": ["Those differ slightly, which adds to the error of any difference between the runs, and can by itself fail a check.", "The cut leaves half of one plane on each side, and a face that ends in a whole plane can have very different values.", "The cut breaks 38.6 V–Ru (2.60 Å), 19.3 Ru–Ru (3.00 Å) and 19.3 V–V (3.00 Å) bonds per nm², for the two new faces together.", "The slab is bare and stoichiometric. A learned potential (PET-OMat) chose its cut and starting positions, from which r²SCAN relaxed it.", "The remaining notes are on the crystal's structure and ground state.", "A real form can lie above another if it is made at high pressure or temperature. DFT can also misrank two forms, as r²SCAN puts rutile above anatase, and hcp Co above bcc.", "r²SCAN can give a metal moments that are too large, or that the real one lacks, and can choose the wrong order."], "caution": "Some of these results are doubtful; see the notes after them.", "structure": {"cell": {"a": 2.996}, "sites": [["V", "1a", 0, 0, 0], ["Ru", "1b", 0.5, 0.5, 0.5]], "relaxed_in": "r²SCAN", "starting_structure": "a measured one from the Crystallography Open Database", "slab": {"atoms": 28, "thickness_A": 12.1, "surface_cell": {"a": 4.24, "b": 7.34, "gamma": 90.0}}}, "values": {"surface_energy_J_per_m2": null, "work_function_eV": null}, "ground_state": {"method": "r²SCAN", "program": "dft", "energy_above_hull_meV_per_atom": 17, "magnetic_order": "ferromagnetic"}, "notes_on_the_results": {"notes": ["The slab, or the cell that it's set against, may not have kept the crystal's state of spins and orbitals. So its figures are unreliable, and none is given as a value.", "The remaining notes are on the crystal's structure and ground state.", "The crystal's relaxation began in space group P4/mmm with 2 atoms in the primitive cell, and ended within 0.03 Å of the higher symmetry of space group Pm-3m.", "Another structure of this formula, one from OQMD in space group Pmma, lies 6 meV per atom below the crystal."], "on_the_method": {"known_error": "None applies, since it gives no value."}}, "run_times": {"this_property": ["The learned potential PET-OMat, first guess at the structure, which DFT may not use (2 atoms): 7 s on 4 vCPUs (AMD EPYC).", "The learned potential PET-OMat, screening and relaxations of candidate slabs, 3 runs (at most 96 atoms): from 17 s (1 face) to 64 s (7 faces) on 16 vCPUs, summing to 1.8 min.", "r²SCAN relaxation in a fixed cell, 4 runs (spin-polarised, cell with vacuum): from 24 s (10 atoms, 169 k-points, 4 steps) to 4.2 min (28 atoms, 45 k-points, 8 steps) on 16 vCPUs (AMD EPYC), summing to 5.8 min.", "r²SCAN single point, 7 runs (spin-polarised): from 11 s (4 atoms, 3,718 k-points) to 3.8 min (28 atoms, 104 k-points, cell with vacuum) on 16 vCPUs (AMD EPYC), summing to 7.5 min.", "r²SCAN single point, 3 runs (2 atoms, spin-polarised): from 31 s (7,942 k-points) to 49 s (7,657 k-points) on 4 vCPUs (AMD EPYC), summing to 2.0 min.", "r²SCAN relaxation in a fixed cell (14 atoms, 81 k-points, spin-polarised, cell with vacuum, 5 steps): 3.7 min on 16 vCPUs (AMD EPYC).", "Together these used 5.2 vCPU-hours.", "These runs were for 5 cuts of its faces together."]}}